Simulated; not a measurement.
{"formula": "VCu4ZnAl2", "space_group": "P4/mmm", "property": "orbital make-up of the electronic states", "method": {"name": "r²SCAN, with Löwdin's projections of the states", "program": "our DFT code", "known_error": "In our tests on 61 crystals, our DFT code and VASP agreed within 0.05 eV on a centre and 1 point on a share nine times in ten, but another choice of orbitals often changes a share by 10 to 60% of itself, and typically moves a centre by 0.1 eV, or by 0.3 for an early metal's d and 0.7 for a metal's p."}, "notes": ["Our DFT code projects the states on free atoms' orbitals, made orthogonal by Löwdin's method, and our own script averages over energy, so counts and shares are approximate.", "A shell's centre is the mean energy of the middle 80% of its filled states, over all its element's atoms, and its marks are the means around their 10% and 90% points. Its count includes its share of the bonds, so a formally empty shell has one too.", "In our tests against measurement (in arXiv:1505.05245 and arXiv:2007.11150), r²SCAN put the d states of Zn and Cd 1.6 to 3.2 eV too high.", "Energies are from the Fermi level, and states are counted down to −12 eV, or −17 for V 3d, Zn 3d and Al 3p. A shell may have gaps between its marks, so its centre is a mean and needn't be a level. Weight in a distant band can pull a mark far out, and the centre too.", "Densities of states are of both spins, and are converged to about 5%, except beside narrow peaks and in dips. Those at the Fermi level are averaged over about 0.1 eV, so beside a steep edge they take in its tail.", "The rest of the states lies in shells that aren't named, such as most elements' outer s, or in no orbital, as between the atoms. Most metals' empty p shells aren't projected on, so their neighbours' counts and shares take in part of that weight.", "The remaining notes are on the crystal's structure and ground state.", "r²SCAN can give a metal moments that are too large, or that the real one lacks, and can choose the wrong order."], "caution": "The crystal's structure or ground state is in some doubt; see the notes after the results.", "structure": {"cell": {"a": 3.998, "c": 6.438}, "sites": [["V", "1a", 0, 0, 0], ["Cu", "4i", 0, 0.5, 0.258], ["Zn", "1d", 0.5, 0.5, 0.5], ["Al", "1b", 0, 0, 0.5], ["Al", "1c", 0.5, 0.5, 0]], "relaxed_in": "r²SCAN", "starting_structure": "a calculated one from the Open Quantum Materials Database"}, "values": {"filled_shells": {"V 3d": {"electrons_per_atom": 4.0, "centre_eV": -1.86, "lower_mark_eV": -4.8, "upper_mark_eV": -0.4}, "Cu 3d": {"electrons_per_atom": 9.7, "centre_eV": -3.81, "lower_mark_eV": -4.9, "upper_mark_eV": -2.7}, "Zn 3d": {"electrons_per_atom": 10.0, "centre_eV": -8.01, "lower_mark_eV": -8.2, "upper_mark_eV": -7.2}, "Al 3p": {"electrons_per_atom": 3.0, "centre_eV": -3.84, "lower_mark_eV": -7.7, "upper_mark_eV": -0.9}}, "states_at_the_fermi_level_per_eV_per_atom": 0.28, "mean_states_per_eV_per_atom_in_ranges_from_the_fermi_level": {"−1.5 to 0 eV": 0.45, "−0.3 to 0 eV": 0.3, "0 to 0.3 eV": 0.35, "0 to 1.5 eV": 0.46}, "shares_at_the_fermi_level_percent": {"V 3d": 42, "Al 3p": 20, "Cu 3d": 13, "the rest": 25}, "states_at_the_fermi_level_per_eV_per_atom_of_its_element": {"V 3d": 0.96, "Cu 3d": 0.073, "Zn 3d": 0.006, "Al 3p": 0.23}}, "ground_state": {"method": "r²SCAN", "program": "our DFT code", "energy_above_hull_meV_per_atom": 69, "magnetic_order": "antiferromagnetic"}, "notes_on_the_results": {"notes": ["Within 1.5 eV of the Fermi level the density of states, per eV and atom and averaged over about 0.1 eV, is highest (0.66) at −1.20 eV. It stays above half of that from −2.33 to −0.48 eV, which reaches beyond those 1.5 eV. Within 1.5 eV of the Fermi level it is lowest (0.28) at the Fermi level.", "The remaining notes are on the crystal's structure and ground state.", "In its magnetic order, a distortion strains the crystal by up to 0.4%, which is averaged out in the structure that is given."]}, "run_times": {"this_property": ["Our DFT code, r²SCAN single point with density of states (16 atoms, 270 k-points, 1,360-point k-mesh for the density of states, spin-polarised): 66 s on 16 vCPUs (AMD EPYC)."]}}